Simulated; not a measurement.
{"series": "on bare amorphous HfO₂: HfL₄ dissociates at its bond to L", "what_changes": "the ligand L", "about": "These values are gathered from the members' own records, and the series may have further members that aren't given here. A pair of members is compared in the methods that have both. The methods disagree on it if two put it in opposite orders, each by more than any stated margin, and it's otherwise too close to tell if one is within that margin. Signs are counted likewise. A percentage is null where the mean size is within the margin. Agreement between methods doesn't show that they're right.", "quantities": [{"quantity": "the barrier from the lowest earlier minimum on the surface to the saddle, in eV"}, {"quantity": "the largest rise on the whole way from the reactants to the products, any desorption included, in eV"}, {"quantity": "the saddle's energy from the gas, in eV"}, {"quantity": "the reaction energy, in eV", "methods_and_checks": ["Plane-wave PAW DFT on slabs in VASP 6.6.1, with no zero-point terms. A learned potential proposed the structures, r²SCAN+rVV10 converged them, and any other method is a single point on those. This sort of step missed our check against measurements. Against 2 measured activation energies of water's and methanol's sticking on Si(001), with zero-point terms added, r²SCAN+rVV10 was off by 0.45 eV on average (123% of their mean size), and too low in each. On the same structures the error was 0.27 eV (74%) in HSE06-D3(BJ), 0.33 eV (92%) in rev-vdW-DF2, 0.15 eV (40%) in RPBE. An apparent activation energy of sticking is only a rough measure of the saddle's energy from the gas. No precursor was checked. These checks, and any counts of repeated searches, are from calculations in our DFT code, another code. On our DFT code's structures for 81 cases, VASP's barriers and energies differed from that code's by a mean 0.016 eV in r²SCAN+rVV10 (1.4% of their mean size), by 0.009 eV or less in HSE06-D3(BJ) and RPBE (under 1%), and by 0.031 eV in rev-vdW-DF2 (3%). In the 38 quickest of 64 cases that were repeated whole, r²SCAN+rVV10's values differed by a median 0.013 eV (1%). But three of those searches ended with another path or site, and had values up to fourfold, or 1.5 eV, apart. RPBE has no dispersion term, so can put a state that dispersion binds, as it does a large adsorbed molecule, far too high. The methods' agreement is therefore also counted without it."], "agreement": {"margin": 0.03, "all methods but RPBE": {"on_each_pair's_order": {"agree": 1, "disagree": 0}}, "all methods": {"on_each_pair's_order": {"agree": 0, "disagree": 1}}, "HSE06-D3(BJ) against r²SCAN+rVV10": {"on_each_pair's_order": {"agree": 1, "disagree": 0}, "mean_difference": -0.215, "mean_absolute_difference_as_percent_of_the_mean_size": 5.2}, "rev-vdW-DF2 against r²SCAN+rVV10": {"on_each_pair's_order": {"agree": 1, "disagree": 0}, "mean_difference": 0.59, "mean_absolute_difference_as_percent_of_the_mean_size": 14.2}, "RPBE against r²SCAN+rVV10": {"on_each_pair's_order": {"agree": 0, "disagree": 1}, "mean_difference": 3.04, "mean_absolute_difference_as_percent_of_the_mean_size": 73.1}}}]}